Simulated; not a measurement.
{"formula": "RbCaLaBr6", "space_group": "P-31c", "property": "relaxed structure and formation energy", "method": {"name": "r²SCAN+rVV10", "program": "dft"}, "notes": ["A learned potential took the relaxation's first steps, and DFT finished it. No distortion of lower symmetry was looked for, except any that an order of spins or orbitals brings, so the crystal may be unstable against one.", "The hull is built from a list of measured and predicted phases of these elements, in the same method. Most of those were relaxed by a learned potential and then loosely by DFT, which in a few left the potential's cell as it was.", "The formation energy is relative to bcc Rb, fcc Ca, double hcp La and solid Br₂.", "Our list of phases has no other structure of this formula, so none was compared.", "The gap of a halide in r²SCAN+rVV10 is typically 25 to 35% too narrow, by our tests."], "values": {"formation_energy_eV_per_atom": -2.197, "energy_above_hull_meV_per_atom": 59, "cohesive_energy_eV_per_atom": 3.99, "band_gap_eV": 4.55, "gap_is_direct": true, "least_direct_gap_eV": 4.55, "density_g_per_cm3": 3.53, "volume_Å3_per_atom": 38.88, "magnetic_order": "none", "dimensions_of_bonding": 3, "is_polar": false, "nearest_neighbours_Å": {"Ca–Br": 2.89, "La–Br": 2.94, "Rb–Br": 3.39}, "neighbours": {"Rb": "6 Br at 3.39 Å [RbBr₆ octahedron, angles 87 to 93°]", "Ca": "6 Br at 2.89 Å [CaBr₆ octahedron, angles 83 to 98°]", "La": "6 Br at 2.94 Å [LaBr₆ octahedron, angles 81 to 98°]", "Br": "1 Ca at 2.89 Å, 1 La at 2.94 Å and 1 Rb at 3.39 Å"}, "lowest_mixture_of_other_formulas": [{"formula": "RbCaBr3", "space_group": "Cmcm", "share_of_atoms": 0.556, "formation_energy_eV_per_atom": -2.219, "structure_is_by_analogy": true}, {"formula": "LaBr3", "space_group": "P6_3/m", "share_of_atoms": 0.444, "formation_energy_eV_per_atom": -2.301, "structure_is_from": "the Materials Project"}], "energy_above_that_mixture_meV_per_atom": 59}, "structure": {"cell": {"a": 7.597, "c": 14.003}, "sites": [["Rb", "2b", 0, 0, 0], ["Ca", "2c", "1/3", "2/3", 0.25], ["La", "2d", "2/3", "1/3", 0.25], ["Br", "12i", 0.0058, 0.3776, 0.1308]], "relaxed_in": "r²SCAN+rVV10", "before_relaxation": {"source": "a calculated one from the Alexandria database", "space_group": "P-31c", "cell": {"a": 7.695, "c": 14.857}, "sites": [["Rb", "2b", 0, 0, 0], ["Ca", "2c", "1/3", "2/3", 0.25], ["La", "2d", "2/3", "1/3", 0.25], ["Br", "12i", 0.0035, 0.3747, 0.138]]}}, "notes_on_the_results": {"notes": ["Through its 6 Br, Ca shares edges with 3 La. Through its 6 Br, La shares edges with 3 Ca. That count leaves out Rb.", "No moments survive from a start with parallel spins.", "The band gap is direct, at a point near k = (0.27, 0, 0). The conduction bands are as low at M, to within 0.01 eV. Here k is in the reciprocal axes of the conventional cell."], "on_the_method": {"known_error": "On compounds with a large volume per atom in our tests, it missed measured formation enthalpies by 0.06 eV per atom and volumes by 1.7% on average. Its competing phases and elements may have used any of our builds. Put on one zero, their energies agreed within 0.13 meV per atom in nine of ten, but about one magnetic run in fifty ended in another state."}}, "run_times": {"relaxation_and_ground_state": ["The learned potential PET-MAD, first guess at the structure, which DFT may not use (18 atoms): 16 s on 4 vCPUs (AMD EPYC).", "r²SCAN+rVV10 single point (18 atoms, 18 k-points, spin-polarised): 22 s on 4 vCPUs (Intel Xeon).", "r²SCAN+rVV10 relaxation, 2 runs (18 atoms): 9 s (75 k-points, 2 steps) and 10 s (18 k-points, 7 steps) on 16 vCPUs.", "r²SCAN+rVV10 single point with band energies, 3 runs (18 atoms, 18 k-points): from 10 s (bands at 31 k-points) to 31 s (bands at 37 k-points) on 16 vCPUs (Intel Xeon), summing to 59 s.", "Together these used 23 vCPU-minutes."]}}